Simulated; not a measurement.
{"formula": "Ca2Mg(BO3)2", "space_group": "C2/m", "property": "large polarons", "method": {"name": "r²SCAN, by Fröhlich's model and Feynman's solution of it, from the band masses, the Born charges and the vibrations at Γ", "program": "dft", "known_error": "In our tests on six simple semiconductors and halides, the electrons' coupling lay within 20% of the value that follows from measurements in five (listed by Devreese, arXiv:cond-mat/0004497) and was half of it in CuCl (whose measured phonon we took from memory), and holes, edges of d or f bands and compounds of Pb, Bi or Po weren't tested."}, "notes": ["Masses are in electron masses, at the polar phonons' energy from each band edge, and α is the Fröhlich coupling. The model leaves out short-range forces, which can trap a carrier whatever its α.", "Here k is in the reciprocal vectors of the cell that is given.", "The remaining notes are on the crystal's structure and ground state.", "The gap in r²SCAN is typically 20 to 30% too narrow, by our tests."], "caution": "Some of these results are doubtful; see the notes after them.", "values": {"electron_frohlich_coupling": 3.78, "electron_polaron_binding_meV": 247, "electron_polaron_mass_m_e": 2.3, "hole_frohlich_coupling": 5.52, "hole_polaron_binding_meV": null, "hole_polaron_mass_m_e": null, "mean_longitudinal_polar_phonon_meV": 62}, "structure": {"cell": {"a": 8.684, "b": 5.056, "c": 5.887, "beta": 118.44}, "sites": [["Ca", "4i", 0.2046, 0, 0.6808], ["Mg", "2a", 0, 0, 0], ["B", "4i", 0.4467, 0, 0.24], ["O", "4i", 0.2696, 0, 0.1384], ["O", "8j", 0.0401, 0.2663, 0.2872]], "relaxed_in": "r²SCAN", "starting_structure": "a calculated one, made by putting other elements into a structure from the Materials Project or the Crystallography Open Database and relaxing it with the learned potential PET-OMat"}, "ground_state": {"method": "r²SCAN", "program": "dft", "energy_above_hull_meV_per_atom": 7, "magnetic_order": "none"}, "notes_on_the_results": {"notes": ["ε∞ is 3.04 and ε₀ is 13.2, and 1/ε∞ − 1/ε₀, as a mean over directions, is 0.250. The longitudinal polar modes that screen most lie between 33 and 170 meV. One mean stands for them only roughly.", "Electrons, at Γ: the conductivity mass is 0.95, and α uses ⟨√m⟩² = 0.96. Summed over the polar modes, α is 3.78, and with a mean phonon of 62 meV the length √(ħ/2mω) is 8.0 Å. The polaron is bound by 247 meV, and its mass is 2.3.", "Holes, at a point near k = (0.07, 0, −0.35): the conductivity mass is 1.7, and α uses ⟨√m⟩² = 2.1. Summed over the polar modes, α is 5.52, and with a mean phonon of 62 meV the length √(ħ/2mω) is 5.4 Å. The polaron is bound by 376 meV, and its mass is 29. With the band's anisotropy, the coupling is taken to add to the polaron's mass as α = 7.26 would in a round band. By direction and band, the masses run from about 1.1 to 15 or more, so one mass stands for them only roughly. The polaron's binding and mass count as no value, since so strongly coupled a carrier may well trap itself and hop, which a large polaron's model doesn't describe. At Γ the valence bands are within 0.04 eV of this edge, which a parabola with that conductivity mass wouldn't be, so the holes' values are rough."]}, "run_times": {"this_property": ["r²SCAN DFPT Γ-point phonons, permittivity and Born charges with their ground state (11 atoms, 84 k-points, further k-points of its own for the field's response): 17 s on 16 vCPUs (AMD EPYC).", "r²SCAN single point with band energies, 2 runs (11 atoms, 84 k-points): 6 s (bands at 1 k-point) and 10 s (bands at 105 k-points) on 4 vCPUs (AMD EPYC).", "r²SCAN single point with band energies (11 atoms, 84 k-points, bands at 197 k-points): 8 s on 16 vCPUs (AMD EPYC).", "Together these used 7.7 vCPU-minutes."]}}